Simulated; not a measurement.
{"property": "core-level binding energies and their shifts (XPS)", "surface": "hydroxylated monoclinic HfO₂(-111), with 2.3 terminal OH and 2.3 bridging OH per nm²", "species": "HexSH (hexanethiol), adsorbed whole. Its S is bonded to 1 Hf of the surface. It donates 1 hydrogen bond.", "structure_from": "r²SCAN+rVV10 in our DFT code relaxed it, after a search with a learned potential. It's the lowest structure found in which the adsorbate stays whole, and its reactions, which may lead lower, weren't searched for. In that functional it lies at -1.44 eV from the clean slab and the free adsorbate.", "series": ["Core levels after adsorption of H2S and the thiols, RSH, on hydroxylated monoclinic HfO₂(-111), with 2.3 terminal OH and 2.3 bridging OH per nm², changing the group R", "Core levels after adsorption of HexSH on hydroxylated crystalline oxides, changing the oxide", "Core levels after adsorption of HexSH on the metals, nitrides and oxides that meet in selective deposition, changing the surface"], "slab": "The slab was cut from the bulk crystal, with 3 trilayers, of which the lowest is held. Water was split on it, at places that were sought with the learned potential PET-MAD and ranked in r²SCAN+rVV10. Its back has the same ending, which is held too. Here its cell has 26 H, 78 O, 36 Hf, 6 C and S in all, on 1.31 nm², which makes 0.76 of the added species per nm². A terminal OH can lean over to bridge two Hf at almost no change of energy, so an adsorbate can move it. On the like face of ZrO₂ every OH is bridging.", "definition": "A binding energy is the energy that takes one electron out of that atom's core shell, with the other electrons relaxed and the nuclei held, as in the main line of an X-ray photoelectron spectrum (XPS). It counts from the clean face's vacuum level, with the substrate's own lines held where they are on the clean face, as spectra are aligned in practice. A measured spectrum counts from the sample's Fermi level, and so lies several eV lower, so it's the distances between the lines here, the substrate's included, that compare with one. A shift is this line less the other, so that a positive one is a higher binding energy. Its initial-state part is the change in the depth of the shell's Kohn–Sham level without a hole, and its final-state part is the rest, which is negative where the hole is better screened. Satellites, multiplets and vibrations are left out.", "method": "Plane-wave PAW DFT in VASP 6.6.1, in r²SCAN, HSE06 and PBEsol, all on that one structure, with a cutoff of 450 eV, real-space projectors, Gaussian smearing of 0.05 eV, the Γ point, and the Coulomb kernel cut off across the vacuum. The PAW files are H, O, Hf_sv_GW, C and S_GW. Each energy is the difference of two self-consistent total energies, with and without the hole (ΔSCF). The hole is spherical and has no spin, and the rest of the core is frozen. The runs have no spin. The electron leaves the slab. Our own classical correction turns the thin slab, with a hole in every cell, into a thick solid with one hole. It treats the hole as a charge in a layered dielectric (after Komsa and Pasquarello, Phys. Rev. Lett. 110, 095505, 2013), whose permittivity is the slab's own answer to a field in r²SCAN. With a hole the bands' fillings are held, with few or no empty bands, so VASP's warnings of too few bands and of their order are expected. The energy is minimised until a step gains under 3 meV, or for at most 16 steps (twice, if those still gain over 30), in PBEsol from the ground state's orbitals, and then in each other functional from the last one's. That aims at the state which grows out of the ground state, though where the hole pulls an empty level down, electrons can drift into it. Charges are Bader's, from critic2, and count the hole's own. They're only a rough guide to a shift, since a hole makes its atom's basin swell, and the border between two atoms of one element moves easily. So a species' gain of Bader electrons overstates what the hole draws from the slab, most of all where its atom is bonded to the surface. A bond here is a distance within about 0.4 Å of the sum of two covalent radii.", "scale": "The calculation gives only differences, so each functional is made to match one measured line of each element, which no shift depends on: S 2p3/2 at 170.2 eV in H2S gas (as given by Jolly, 1980); C 1s at 290.84 eV in CH4 gas (as given by Wang and Chong, 2025); Hf 4f7/2 at 14.2 eV from the Fermi level in hafnium (as given by the X-Ray Data Booklet), with HSE06 made to match r²SCAN on HfCl4 gas instead; O 1s at 539.9 eV in H2O gas (as given by Ozaki et al., 2016). ", "known_errors": "Our lab check was on OH, water and small molecules on oxides, half of them on TiO₂. r²SCAN missed 14 measured shifts between two lines of one element in one sample by 0.30 eV on average, or 11% of their mean size (HSE06 by 0.31 eV and PBEsol by 0.29 eV), and by 1.1 at most, and had the right sign in 14 of the 14 of 0.2 eV or more. It missed 4 distances between lines of unlike elements by 0.34 eV on average, or 0.16% (HSE06 by 0.26 eV and PBEsol by 0.53 eV), and by 0.5 at most. That met our own marks. It had no case like this one, with such a species on this sort of substrate, so these values' errors may be larger. A transition metal's own line in a compound is less sure: r²SCAN missed 6 measured shifts of Ti, Cr, Fe and Co between gases by 0.45 eV on average, or 18% (HSE06 by 0.30 eV). The scale of Hf is set in a metallic crystal, and carries over to other materials less well. On such scales r²SCAN's binding energies of gases were off from measurements by -0.1 to +0.1 eV for Sn, -1.2 to -0.3 eV for Ti, -1.1 to -0.3 eV for Cr, +0.3 to +0.4 eV for Fe and +0.2 to +0.9 eV for Co (at most 0.3%), and no other element was tested. A distance between such a line and another element's has that error too, and shifts between like compounds should be surer. On the molecules by which we chose the PAW files, r²SCAN's shifts differed on average from those of all-electron PySCF, whose whole core relaxes, by 0.29 eV for S (6%; 6 molecules; 0.05 eV in the final-state part alone), 0.05 eV for C (1%; 10 molecules; 0.03 eV in the final-state part alone), 0.04 eV for Hf (2%; 3 molecules; 0.25 eV in the final-state part alone) and 0.03 eV for O (2%; 8 molecules; 0.05 eV in the final-state part alone). In tests on a few insulators and semiconductors, a line moved by 0.03 eV on average and 0.16 at most with the holes twice as far apart, at the same coverage (21 holes, in PBEsol); by 0.03 eV on average and 0.10 at most with a thicker slab (9 holes, in PBEsol); by 0.01 eV on average and 0.08 at most with a finer k-mesh (15 holes, in PBEsol); by 0.03 eV on average and 0.13 at most with a cutoff of 600 eV and exact projectors (9 holes, in r²SCAN). Between our thin slabs of one compound, the distance of the substrate's own lines from each other varies by up to about 0.4 eV (0.7 in SrTiO₃). No shift of a surface species from a free molecule was checked against measurements, and such a one also has the error of the face's vacuum level. The lines are for this coverage, and include the field of the species in the other cells. In three PBEsol tests outside metals, a quarter of the coverage moved a line by 0.14 to 0.37 eV, or 14 to 27% of the species' change to the vacuum level. A line also depends on its structure: bonds 0.02 Å shorter moved one molecule's Hf 4f by 0.22 eV.", "substrate": {"about": "Its own lines are of a hole on one atom near the clean slab's middle, which is only 5 Å under its outermost atoms, moved by their initial-state shifts to the mean of that element's atoms there.", "binding_energy_eV": {"Hf 4f7/2": {"r²SCAN": 21.33, "HSE06": 21.31, "PBEsol": 20.97}, "O 1s": {"r²SCAN": 535.2, "HSE06": 535.2, "PBEsol": 535.35}}, "standard_deviation_of_those_atoms'_levels_in_r²SCAN_eV": {"Hf": 0.05, "O": 0.21}, "electronic_permittivity_in_the_slab's_middle_in_r²SCAN": 4.5, "change_of_the_vacuum_level_from_the_clean_face's_in_r²SCAN_eV": -0.46}, "lines": [{"line": "S 2p3/2", "atom": "S1", "which_is": "S in HexSH, bonded to H and C, and to Hf of the surface", "atoms_like_it_with_itself": 1, "bond_lengths_ang": {"H": [1.37], "C": [1.83], "surface Hf": [2.82]}, "hydrogen_bonds": ["donated to O, 1.90 Å from the H"], "height_over_the_clean_face's_outermost_heavy_atom_ang": 0.9, "binding_energy_eV": {"r²SCAN": 168.27, "HSE06": 168.33, "PBEsol": 168.25}, "in_r²SCAN": {"bader_charge_without_and_with_the_hole_e": [-0.19, -0.14], "species'_gain_of_bader_electrons_with_the_hole": 0.2, "correction_for_the_hole's_images_already_included_eV": 2.68}}, {"line": "C 1s", "atom": "C2", "which_is": "C in HexSH, bonded to 2 H, C and S", "atoms_like_it_with_itself": 1, "bond_lengths_ang": {"H": [1.09, 1.09], "C": [1.52], "S": [1.83]}, "height_over_the_clean_face's_outermost_heavy_atom_ang": 1.8, "binding_energy_eV": {"r²SCAN": 290.55, "HSE06": 290.59, "PBEsol": 290.51}, "in_r²SCAN": {"bader_charge_without_and_with_the_hole_e": [-0.04, -1.06], "species'_gain_of_bader_electrons_with_the_hole": 0.14, "correction_for_the_hole's_images_already_included_eV": 2.78}}, {"line": "C 1s", "atom": "C3", "which_is": "C in HexSH, bonded to 3 H and C", "atoms_like_it_with_itself": 1, "bond_lengths_ang": {"H": [1.09, 1.09, 1.1], "C": [1.53]}, "height_over_the_clean_face's_outermost_heavy_atom_ang": 1.4, "binding_energy_eV": {"r²SCAN": 289.69, "HSE06": 289.7, "PBEsol": 289.63}, "in_r²SCAN": {"bader_charge_without_and_with_the_hole_e": [0.05, -1.12], "species'_gain_of_bader_electrons_with_the_hole": 0.08, "correction_for_the_hole's_images_already_included_eV": 2.77}}, {"line": "C 1s", "atom": "C4", "which_is": "C in HexSH, bonded to 2 H and 2 C", "atoms_like_it_with_itself": 3, "bond_lengths_ang": {"H": [1.09, 1.1], "C": [1.52, 1.53]}, "height_over_the_clean_face's_outermost_heavy_atom_ang": 2.4, "binding_energy_eV": {"r²SCAN": 289.86, "HSE06": 289.88, "PBEsol": 289.86}, "in_r²SCAN": {"bader_charge_without_and_with_the_hole_e": [0.07, -1.07], "species'_gain_of_bader_electrons_with_the_hole": 0.08, "range_of_the_like_atoms'_initial-state_shifts_from_this_one_eV": [-0.14, 0.23], "correction_for_the_hole's_images_already_included_eV": 2.91}}, {"line": "C 1s", "atom": "C5", "which_is": "C in HexSH, bonded to 2 H and 2 C", "atoms_like_it_with_itself": 1, "bond_lengths_ang": {"H": [1.09, 1.1], "C": [1.52, 1.53]}, "height_over_the_clean_face's_outermost_heavy_atom_ang": 2.0, "binding_energy_eV": {"r²SCAN": 290.23, "HSE06": 290.27, "PBEsol": 290.2}, "in_r²SCAN": {"bader_charge_without_and_with_the_hole_e": [0.1, -1.02], "species'_gain_of_bader_electrons_with_the_hole": 0.12, "correction_for_the_hole's_images_already_included_eV": 2.85}}, {"line": "Hf 4f7/2", "atom": "Hf6", "which_is": "surface Hf bonded to 6 O, and to S of the species", "atoms_like_it_with_itself": 1, "bond_lengths_ang": {"O": [2.04, 2.12, 2.13, 2.14, 2.16, 2.25], "species S": [2.82]}, "height_over_the_clean_face's_outermost_heavy_atom_ang": -1.8, "binding_energy_eV": {"r²SCAN": 21.4, "HSE06": 21.4, "PBEsol": 21.04}, "shifts": [{"from": "the substrate's own line", "eV": {"r²SCAN": 0.07, "HSE06": 0.09, "PBEsol": 0.06}, "initial-state_part_in_r²SCAN_eV": 0.09, "final-state_part_in_r²SCAN_eV": -0.02}], "in_r²SCAN": {"bader_charge_without_and_with_the_hole_e": [2.62, 2.73], "correction_for_the_hole's_images_already_included_eV": 2.39}}], "agreement_of_the_functionals": {"shifts_whose_sign_they_agree_on": 0, "shifts_whose_sign_they_disagree_on": 0, "other_shifts_within_0.1_eV_of_zero_in_one_or_more": 1, "their_mean_span": "0.02 eV, where the shifts are nearly zero"}, "clean_face's_top_atoms'_binding_energies_in_r²SCAN_eV": ["Hf bonded to 7 O, 1.9 Å deep: 21.28", "Hf bonded to 7 O, 2.2 Å deep: 21.59", "Hf bonded to 6 O, 1.9 Å deep: 21.52"], "structure": {"about": "In Å, with z along the outward normal. The atoms with lines are numbered, and the rest of the species and the slab's nearest atoms follow.", "cell_ang": [[11.87, 0.0, 0.0], [-4.945, 11.033, 0.0], [0.0, 0.0, 25.0]], "atoms": ["S1 0.00 0.00 0.00", "C2 -1.40 -0.84 0.83", "C3 -6.11 -3.61 0.45", "C4 -4.92 -3.59 1.41", "C5 -1.22 -2.33 1.06", "Hf6 -0.52 -0.06 -2.77", "C -3.71 -2.88 0.82", "C -2.46 -2.96 1.69", "H -7.01 -3.99 0.92", "H -5.86 -4.27 -0.39", "H -6.31 -2.60 0.06", "H -4.65 -4.63 1.66", "H -5.21 -3.11 2.35", "H -3.49 -3.31 -0.16", "H -3.98 -1.83 0.63", "H -2.24 -4.02 1.90", "H -2.65 -2.50 2.66", "H -1.02 -2.82 0.10", "H -0.34 -2.50 1.69", "H -2.27 -0.65 0.20", "H -1.55 -0.33 1.78", "H 0.91 -1.02 -0.07", "O 2.35 -1.93 -0.92", "O -0.45 -0.30 -4.80", "O 1.52 0.50 -2.70", "O -1.77 -1.66 -2.13", "O 0.60 -1.88 -2.88", "O -0.95 2.01 -2.31", "O -2.58 0.38 -3.57", "H -4.07 0.21 -1.21", "O -3.92 -5.69 -0.97", "H -2.48 1.74 -0.42", "H 3.18 -1.99 -0.44", "H -3.10 -5.75 -0.48", "O -4.59 -0.56 -1.58", "O -7.21 -1.70 -2.28", "Hf -6.77 -3.74 -2.85", "O -4.75 -3.18 -2.68", "H 1.54 -3.52 -1.18", "O -5.66 -5.55 -2.91", "O -3.28 1.74 -0.95", "Hf -0.66 -3.49 -2.65", "O -8.01 -5.29 -2.11", "O 1.02 -4.26 -1.58", "H -4.72 -7.18 -1.19", "Hf -3.67 -5.03 -2.90"]}, "run_times": ["the ground state of a slab in VASP, in PBEsol and then r²SCAN and then HSE06, with its answer to a field (147 atoms): 5,065 s on 16 vCPUs (Intel Xeon).", "a core hole of a slab in VASP, in PBEsol and then r²SCAN and then HSE06, 6 runs (147 atoms): 1,705 to 3,423 s each on 16 vCPUs (AMD EPYC)."]}